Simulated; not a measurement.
{"formula": "Cs5RbZnCoO5", "space_group": "Cm", "property": "band gap", "method": {"name": "HSE06, without phonons or spin–orbit coupling", "program": "dft", "known_error": "In our tests on 44 magnetic insulators of 3d metals, HSE06 missed the measured gap, mostly an edge of absorption, by 0.7 eV on average, and was usually too wide."}, "notes": ["The least direct gap is taken within one spin.", "Coordinates of k are in the reciprocal axes of the conventional cell.", "The remaining notes are on the crystal's structure and ground state.", "r²SCAN+U+rVV10 can choose the wrong magnetic order, or give one to a crystal that really has none."], "caution": "The crystal's structure or ground state is in some doubt; see the notes after the results.", "structure": {"cell": {"a": 7.47, "b": 12.077, "c": 7.198, "beta": 98.28}, "sites": [["Cs", "2a", 0, 0, 0], ["Cs", "4b", 0.1476, 0.2955, 0.804], ["Cs", "4b", 0.1661, 0.2563, 0.3068], ["Rb", "2a", 0.2692, 0, 0.6545], ["Zn", "2a", 0.8562, 0, 0.4743], ["Co", "2a", 0.4558, 0, 0.1077], ["O", "2a", 0.7004, 0, 0.2397], ["O", "4b", 0.3546, 0.1328, 0.0313], ["O", "4b", 0.4528, 0.3677, 0.5858]], "relaxed_in": "r²SCAN+U+rVV10 (U = 2.3 eV on Co)", "starting_structure": "a calculated one from the Open Quantum Materials Database"}, "values": {"band_gap_eV": 2.38, "gap_type": "between opposite spins", "valence_top_at": "zone-boundary point k = (0, 1, 0)", "conduction_bottom_at": "Γ", "least_direct_gap_eV": 2.63, "least_direct_gap_at": "Γ", "sizes_of_the_largest_moments_within_atomic_spheres_μB": {"Co": 2.4, "O": 0.16}}, "ground_state": {"method": "r²SCAN+U+rVV10", "program": "dft", "energy_above_hull_meV_per_atom": 21, "band_gap_eV": 1.63, "magnetic_order": "ferromagnetic", "kind_of_order_is_decided_in_this_method": false}, "notes_on_the_results": {"notes": ["The valence top is in the minority spin, and the conduction bottom in the other.", "The remaining notes are on the crystal's structure and ground state.", "The lowest calculated mixture of competing phases rests on the fitted energy of Co, with which that metal's compounds are usually off by 0.1 eV for each of its atoms, and seldom by over 0.3. Alloys and other metal-rich compounds of Co are left out in r²SCAN+U+rVV10, and one of them might lower the mixture.", "The magnetic order is undecided, since the lowest states are too close to rank with confidence. The spins lie 7.1 Å or more apart and hardly couple, so they would be paramagnetic at all but the lowest temperatures.", "The gap depends on the order: in r²SCAN+U+rVV10 and on the same k-points, another state, with opposed spins and no net moment, has a gap that is 0.10 eV wider."]}, "run_times": {"this_property": ["HSE06 single point with band energies (13 atoms, 3×3×3 k-mesh, bands at 5 k-points, spin-polarised): 27 s on 16 vCPUs (AMD EPYC)."]}}